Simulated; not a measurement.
{"formula": "Sr(NO3)2", "space_group": "Pa-3", "property": "the electronic and static permittivities, Born charges and optical vibrations at Γ", "method": {"name": "the dielectric response, starting from the crystal as relaxed in HSE06+D3", "program": "our DFT code", "run_in": "HSE06+D3", "as_run": ["Our DFT code calculated the response to a field and the vibrations at Γ by perturbation theory in HSE06+D3, for the relaxed crystal."], "by_quantity": ["birefringence: HSE06+D3, of the electrons alone, at long wavelengths; in size", "refractive index: HSE06+D3, of the electrons alone, at long wavelengths"], "in_general": "Perturbation theory gives the electronic permittivity and, except in most magnets, the Born charges. Where it can't take the ground state's functional, another stands in. Harmonic vibrations give the ions' part. Against measurements, r²SCAN's electronic permittivity was typically 5% off (HSE06's 2%), at worst 31% high or 66% low, and the top frequency 3%. Across 120 crystals, r²SCAN's static permittivity was typically 4% off below 20, and 21% above. Our DFT code gives the electrons' response and force constants. A repeat uses VASP. Our own scripts take slopes where runs give only forces or Berry phases, impose symmetry and sum rules, find the modes, and apply Gonze and Lee's formulas."}, "notes": ["Our DFT code calculated the response to a field and the vibrations at Γ by perturbation theory in HSE06+D3, for the relaxed crystal."], "structure": {"cell": {"a": 7.743}, "sites": [["Sr", "4a", 0, 0, 0], ["N", "8c", 0.3437, 0.3437, 0.3437], ["O", "24d", 0.0259, 0.7272, 0.784]], "relaxed_in": "HSE06+D3", "starting_structure": "a measured one from the Crystallography Open Database"}, "values": {"electronic_permittivity": 2.41, "static_permittivity": 5.8, "refractive_index": 1.552, "birefringence": 0, "lowest_optical_vibration_at_Γ_in_cm⁻¹": 59, "highest_vibration_at_Γ_without_the_longitudinal_shift_in_cm⁻¹": 1535, "highest_vibration_at_Γ_with_the_longitudinal_shift_in_cm⁻¹": 1556}, "notes_on_the_results": {"notes": ["Electronic permittivity ε∞, with the ions held: 2.41. Well below the gap and above the vibrations, the mean gives a refractive index of 1.552.", "Born charges in e, as means over directions: Sr +2.49 (principal values +2.12, +2.68 and +2.68), N +2.04 (principal values +0.31, +2.91 and +2.91), O −1.10 (principal values −1.92, −1.00 and −0.37).", "Static permittivity, with the ions free and the cell held: 5.80. Of the 3.39 that the ions add to the mean, 1.32 comes from the vibration at 160 cm⁻¹ (kinetic energy 52% O, 35% Sr and 13% N), 1.27 from that at 111 cm⁻¹ (45% Sr, 45% O and 10% N) and 0.33 from that at 131 cm⁻¹ (64% Sr and 32% O). The lowest vibration that adds 0.1 or more is at 59 cm⁻¹ (51% O and 40% Sr), and adds 0.16. The polar vibrations' mean frequency, weighted by what each adds and taken over inverse squares, is 124 cm⁻¹.", "Optical vibrations at Γ, without the longitudinal shift, run from 59 to 1535 cm⁻¹, and number 105. The lowest one's kinetic energy is 51% O and 40% Sr, and the highest one's 70% N and 30% O. With the field that a long polar wave brings, the highest frequency in any direction is 1556 cm⁻¹."]}, "run_times": {"this_calculation": ["Our DFT code, HSE06+D3 DFPT Γ-point phonons with their ground state (36 atoms, 3×3×3 k-mesh): 40 min on 32 vCPUs (Intel Xeon).", "Our DFT code, HSE06 single point (36 atoms, 2×2×2 k-mesh): 45 s on 16 vCPUs (Intel Xeon).", "Our DFT code, HSE06 DFPT permittivity and Born charges with their ground state (36 atoms, 2×2×2 k-mesh): 2.5 min on 16 vCPUs (AMD EPYC).", "Together these used 22 vCPU-hours."]}}